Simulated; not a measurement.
{"formula": "CaZnGe", "space_group": "P6_3/mmc", "property": "plasma frequency and Fermi velocity", "method": {"name": "r²SCAN", "program": "The DFT code and BoltzTraP2 26.3.1", "known_error": "In our tests on 28 metals, its plasma frequencies missed the measured ones by 13% in the median and were mostly too high, most of all in the magnets Fe and FeSn, at 1.7 and 2.6 times the measured."}, "notes": ["BoltzTraP2 interpolated the bands from 864 irreducible k-points. The sums over the Fermi surface are at 300 K, without spin–orbit coupling. The plasma frequency is Drude's, unscreened. All electrons are taken to have one mean free path λ, which isn't calculated. Correlations that make electrons heavier are left out."], "caution": "Some of these results are doubtful; see the notes after them.", "values": {"plasma_frequency_eV": 1.2, "rms_fermi_velocity_1e5_m_per_s": 3.38, "resistivity_times_mean_free_path_1e-16_ohm_m2": 146, "lowest_plasma_frequency_eV": 0.95, "highest_plasma_frequency_eV": 1.31, "resistivity_times_mean_free_path_along_best_axis_1e-16_ohm_m2": 146, "resistivity_times_mean_free_path_along_worst_axis_1e-16_ohm_m2": 147}, "structure": {"cell": {"a": 4.256, "c": 8.266}, "sites": [["Ca", "2a", 0, 0, 0], ["Zn", "2c", "1/3", "2/3", 0.25], ["Ge", "2d", "1/3", "2/3", 0.75]], "relaxed_in": "r²SCAN", "starting_structure": "a calculated one from the Materials Project"}, "ground_state": {"method": "r²SCAN", "program": "dft", "energy_above_hull_meV_per_atom": 0, "magnetic_order": "none"}, "notes_on_the_results": {"notes": ["The plasma frequency is 1.31 eV in the ab plane and 0.95 along c, with a root mean square of 1.20.", "The resistivity times λ is 146 × 10⁻¹⁶ Ω m² in the ab plane and 147 along c, with a harmonic mean of 146.", "In this method it has few carriers, whose number rests on a slight overlap of the bands, so these figures are only rough.", "The remaining notes are on the crystal's structure and ground state.", "Learned potentials relaxed some other structures of this formula and put them higher, and DFT didn't calculate them, so one may still be lower."]}, "run_times": {"this_property": ["r²SCAN single point with band energies, 2 runs (6 atoms, 405 k-points): 6 s (bands at 64 k-points) and 10 s (bands at 150 k-points) on 4 vCPUs.", "r²SCAN single point with band energies, 5 runs (6 atoms, 405 k-points): from 7 s (bands at 320 k-points) to 16 s (bands at 864 k-points) on 16 vCPUs, summing to 51 s.", "BoltzTraP2, band interpolation and Boltzmann transport, 4 runs (6 atoms, 6 bands): from 7 s (64 irreducible k-points) to 16 s (864 irreducible k-points) on 4 vCPUs (AMD EPYC), summing to 39 s.", "Together these used 17 vCPU-minutes."]}}